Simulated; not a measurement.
{"formula": "Pt2Sn", "space_group": "I4/mmm", "property": "orbital make-up of the electronic states", "method": {"name": "r²SCAN, with Löwdin's projections of the states", "program": "our DFT code", "known_error": "In our tests on 61 crystals, our DFT code and VASP agreed within 0.05 eV on a centre and 1 point on a share nine times in ten, but another choice of orbitals often changes a share by 10 to 60% of itself, and typically moves a centre by 0.1 eV, or by 0.3 for an early metal's d and 0.7 for a metal's p."}, "notes": ["Our DFT code projects the states on free atoms' orbitals, made orthogonal by Löwdin's method, and our own script averages over energy, so counts and shares are approximate.", "A shell's centre is the mean energy of the middle 80% of its filled states, over all its element's atoms, and its marks are the means around their 10% and 90% points. Its count includes its share of the bonds, so a formally empty shell has one too.", "Energies are from the Fermi level, and states are counted down to −12 eV, or −17 for Sn 5s and Sn 5p. A shell may have gaps between its marks, so its centre is a mean and needn't be a level. Weight in a distant band can pull a mark far out, and the centre too.", "Densities of states are of both spins, and are converged to about 5%, except beside narrow peaks and in dips. Those at the Fermi level are averaged over about 0.1 eV, so beside a steep edge they take in its tail.", "The rest of the states lies in shells that aren't named, such as most elements' outer s, or in no orbital, as between the atoms. Most metals' empty p shells aren't projected on, so their neighbours' counts and shares take in part of that weight.", "These states are calculated without spin–orbit coupling, which would split Pt 5d and Sn 5p."], "values": {"filled_shells": {"Pt 5d": {"electrons_per_atom": 9.1, "centre_eV": -3.2, "lower_mark_eV": -5.3, "upper_mark_eV": -1.5}, "Sn 5s": {"electrons_per_atom": 1.4, "centre_eV": -8.2, "lower_mark_eV": -10.0, "upper_mark_eV": -1.8}, "Sn 5p": {"electrons_per_atom": 2.5, "centre_eV": -4.3, "lower_mark_eV": -6.5, "upper_mark_eV": -0.9}}, "states_at_the_fermi_level_per_eV_per_atom": 0.33, "mean_states_per_eV_per_atom_in_ranges_from_the_fermi_level": {"−1.5 to 0 eV": 0.53, "−0.3 to 0 eV": 0.35, "0 to 0.3 eV": 0.32, "0 to 1.5 eV": 0.28}, "shares_at_the_fermi_level_percent": {"Pt 5d": 47, "Sn 5p": 31, "Sn 5s": 8, "the rest": 13}, "states_at_the_fermi_level_per_eV_per_atom_of_its_element": {"Pt 5d": 0.24, "Sn 5s": 0.079, "Sn 5p": 0.32}}, "structure": {"cell": {"a": 3.961, "c": 7.372}, "sites": [["Pt", "4d", 0, 0.5, 0.25], ["Sn", "2a", 0, 0, 0]], "relaxed_in": "r²SCAN", "starting_structure": "a calculated one from the Alexandria database"}, "ground_state": {"method": "r²SCAN", "program": "our DFT code", "energy_above_hull_meV_per_atom": 58, "magnetic_order": "none"}, "notes_on_the_results": {"notes": ["Within 1.5 eV of the Fermi level the density of states, per eV and atom and averaged over about 0.1 eV, is highest (0.94) at the lower end of that range. Within 1.5 eV of the Fermi level it is lowest (0.25) at +0.95 eV."]}, "run_times": {"this_property": ["Our DFT code, r²SCAN single point with density of states (3 atoms, 10×10×10 k-mesh, 19×19×19 k-mesh for the density of states): 33 s on 4 vCPUs (Intel Xeon)."]}}